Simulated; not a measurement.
{"formula": "YRh4B4", "space_group": "P4_2/nmc", "property": "phonon spectrum", "method": {"name": "harmonic phonons by finite displacements in r²SCAN", "program": "The DFT code for the forces and phonopy 4.13 for the interpolation, with our own scripts for the force constants and sums", "known_error": "In our tests on crystals that r²SCAN makes metals without moments, the entropy at 298 K was typically 2% from the measured one and at worst 13% too low (13 crystals), the highest optical frequency at Γ, without any longitudinal shift, typically 4% and at worst 14% (14), and the zone's boundary wasn't tested."}, "notes": ["The force constants are from frozen waves at 6 distinct wavevectors, on a superlattice that is at least 10 Å across.", "The electrons are smeared by 0.15 eV, which weakens any anomaly that comes from the Fermi surface.", "The sums over the modes are given whether or not the crystal survives to each temperature, and leave out anharmonicity, thermal expansion and the electrons' part.", "The k-points can move a metal's low modes far: in our tests a denser mesh raised one by half in one metal, and made a large imaginary one real in another.", "An instability that the Fermi surface causes between the calculated wavevectors could be missed, as could a weak one to a uniform strain.", "The Debye temperature is that of a Debye spectrum with the same mean frequency, and can lie far from the usual one, which rests on the sound waves.", "The dispersion's lines are in the reciprocal axes of the conventional cell, and run from Γ up to the wave that doubles the primitive cell. A point with * is interpolated, which is least sure for the lowest branches, and can make a real mode imaginary.", "The remaining notes are on the crystal's structure and ground state.", "A real form can lie above another if it is made at high pressure or temperature. DFT can also misrank two forms, as r²SCAN puts rutile above anatase, and hcp Co above bcc."], "caution": "The crystal's structure or ground state is in some doubt; see the notes after the results.", "values": {"has_imaginary_modes": false, "highest_frequency_cm-1": 752, "optical_frequencies_at_gamma_cm-1": [74, 74, 97, 98, 98, 120, 120, 131, 134, 134, 135, 135, 138, 141, 144, 158, 158, 168, 173, 173, 174, 177, 177, 291, 295, 296, 301, 320, 320, 325, 325, 377, 381, 381, 408, 423, 429, 431, 432, 447, 456, 456, 473, 493, 493, 498, 498, 683, 714, 716, 752], "frequencies_at_zone_boundary_cm-1": {"Z": [52, 52, 65, 65, 92, 92, 107, 107, 116, 116, 129, 129, 131, 131, 132, 132, 140, 140, 142, 142, 169, 169, 173, 173, 191, 191, 291, 291, 299, 299, 320, 320, 325, 325, 379, 379, 389, 389, 426, 426, 441, 441, 450, 450, 456, 456, 485, 485, 507, 507, 691, 691, 740, 740], "X": [80, 80, 90, 90, 98, 98, 106, 106, 110, 110, 119, 119, 127, 127, 150, 150, 155, 155, 164, 164, 174, 174, 178, 178, 225, 225, 238, 238, 265, 265, 320, 320, 344, 344, 390, 390, 396, 396, 419, 419, 422, 422, 456, 456, 472, 472, 497, 497, 521, 521, 684, 684, 711, 711], "R": [83, 83, 94, 94, 99, 99, 104, 104, 107, 107, 110, 110, 137, 137, 141, 141, 151, 151, 165, 165, 166, 166, 193, 193, 228, 228, 235, 235, 265, 265, 319, 319, 341, 341, 390, 390, 394, 394, 421, 421, 426, 426, 455, 455, 469, 469, 501, 501, 521, 521, 683, 683, 711, 711], "M": [98, 98, 102, 102, 104, 104, 112, 112, 114, 114, 120, 120, 131, 131, 149, 149, 164, 164, 171, 171, 175, 175, 222, 222, 223, 223, 229, 229, 230, 230, 323, 323, 325, 325, 386, 386, 399, 399, 421, 421, 428, 428, 447, 447, 471, 471, 478, 478, 529, 529, 674, 674, 679, 679], "A": [99, 99, 99, 99, 101, 101, 118, 118, 119, 119, 119, 119, 133, 133, 139, 139, 165, 165, 165, 165, 191, 191, 218, 218, 223, 223, 229, 229, 229, 229, 322, 322, 324, 324, 394, 394, 394, 394, 420, 420, 427, 427, 460, 460, 460, 460, 480, 480, 528, 528, 674, 674, 674, 674]}, "dispersion_cm-1": {"(ζ, 0, 0)": {"ζ = 0": [0, 0, 0, 74, 74, 97, 98, 98, 120, 120, 131, 134, 134, 135, 135, 138, 141, 145, 158, 158, 168, 173, 173, 174, 177, 177, 291, 295, 296, 301, 320, 320, 325, 325, 377, 381, 381, 408, 423, 429, 431, 432, 447, 456, 456, 473, 493, 493, 498, 498, 683, 714, 716, 752], "ζ = 1/4*": [47, 52, 77, 94, 96, 96, 105, 113, 113, 116, 124, 127, 130, 130, 144, 144, 148, 149, 153, 160, 168, 169, 176, 177, 181, 192, 277, 277, 279, 281, 319, 323, 334, 338, 385, 385, 387, 409, 412, 421, 429, 432, 449, 458, 468, 470, 494, 498, 502, 514, 680, 705, 708, 736], "ζ = 1/2": [80, 80, 90, 90, 98, 98, 106, 106, 110, 110, 119, 119, 127, 127, 150, 150, 155, 155, 164, 164, 174, 174, 178, 178, 225, 225, 238, 238, 265, 265, 320, 320, 344, 344, 390, 390, 396, 396, 419, 419, 422, 422, 456, 456, 472, 472, 497, 497, 521, 521, 684, 684, 711, 711]}, "(ζ, ζ, 0)": {"ζ = 0": [0, 0, 0, 74, 74, 97, 98, 98, 120, 120, 131, 134, 134, 135, 135, 138, 141, 145, 158, 158, 168, 173, 173, 174, 177, 177, 291, 295, 296, 301, 320, 320, 325, 325, 377, 381, 381, 408, 423, 429, 431, 432, 447, 456, 456, 473, 493, 493, 498, 498, 683, 714, 716, 752], "ζ = 1/4*": [62, 81, 92, 92, 96, 101, 114, 117, 118, 118, 122, 132, 134, 140, 143, 146, 148, 149, 157, 164, 170, 172, 177, 178, 185, 193, 264, 267, 268, 272, 325, 329, 330, 330, 383, 394, 395, 400, 412, 418, 428, 434, 447, 457, 464, 474, 490, 502, 511, 516, 679, 696, 696, 719], "ζ = 1/2": [98, 98, 102, 102, 104, 104, 112, 112, 114, 114, 120, 120, 131, 131, 149, 149, 164, 164, 171, 171, 175, 175, 222, 222, 223, 223, 229, 229, 230, 230, 323, 323, 325, 325, 386, 386, 399, 399, 421, 421, 428, 428, 447, 447, 471, 471, 478, 478, 529, 529, 674, 674, 679, 679]}, "(0, 0, ζ)": {"ζ = 0": [0, 0, 0, 74, 74, 97, 98, 98, 120, 120, 131, 134, 134, 135, 135, 138, 141, 145, 158, 158, 168, 173, 173, 174, 177, 177, 291, 295, 296, 301, 320, 320, 325, 325, 377, 381, 381, 408, 423, 429, 431, 432, 447, 456, 456, 473, 493, 493, 498, 498, 683, 714, 716, 752], "ζ = 1/4*": [31, 31, 73, 73, 75, 94, 94, 99, 119, 119, 122, 131, 131, 132, 132, 136, 142, 144, 152, 164, 164, 164, 173, 173, 184, 188, 291, 293, 297, 301, 320, 320, 325, 325, 380, 380, 380, 401, 423, 429, 435, 437, 446, 456, 456, 466, 488, 488, 504, 504, 685, 702, 728, 748], "ζ = 1/2": [52, 52, 65, 65, 92, 92, 107, 107, 116, 116, 129, 129, 131, 131, 132, 132, 140, 140, 142, 142, 169, 169, 173, 173, 191, 191, 291, 291, 299, 299, 320, 320, 325, 325, 379, 379, 389, 389, 426, 426, 441, 441, 450, 450, 456, 456, 485, 485, 507, 507, 691, 691, 740, 740]}}, "density_of_states": {"bin_width_cm-1": 40, "percent_of_modes": [0, 2, 16, 15, 12, 3, 5, 2, 7, 6, 8, 8, 6, 2, 0, 0, 2, 5, 1]}, "mean_frequency_cm-1": 292, "mean_frequency_by_element_cm-1": {"Y": 139, "Rh": 168, "B": 455}, "debye_temperature_of_the_mean_frequency_K": 561, "widest_gap_cm-1": 144, "branch_groups": [{"branches": 30, "range_cm-1": [0, 301], "kinetic_energy_percent": {"Rh": 75, "Y": 20}}, {"branches": 4, "range_cm-1": [318, 345], "kinetic_energy_percent": {"B": 82, "Rh": 17}}, {"branches": 16, "range_cm-1": [377, 529], "kinetic_energy_percent": {"B": 96}}, {"branches": 4, "range_cm-1": [673, 752], "kinetic_energy_percent": {"B": 99}}], "zero_point_energy_meV_per_atom": 54.4, "vibrational_free_energy_meV_per_atom": {"50 K": 54, "100 K": 52, "200 K": 40, "298 K": 19, "600 K": -82, "1000 K": -274}, "vibrational_entropy_J_per_K_mol_atoms": {"50 K": 1.7, "100 K": 6.7, "200 K": 16.3, "298 K": 23.9, "600 K": 39.6, "1000 K": 51.9}, "isochoric_heat_capacity_J_per_K_mol_atoms": {"50 K": 4.3, "100 K": 10.3, "200 K": 17.3, "298 K": 20.6, "600 K": 23.6, "1000 K": 24.4}, "isochoric_specific_heat_at_298_K_J_per_g_K": 0.34, "mean_on_site_force_constant_N_per_m": {"Y": 110, "Rh": 209, "B": 144}, "rms_displacement_along_one_axis_at_298_K_Å": {"Y": 0.074, "Rh": 0.067, "B": 0.083}, "rms_displacement_along_one_axis_at_0_K_Å": {"Y": 0.039, "Rh": 0.034, "B": 0.063}, "rms_displacement_by_axis_at_298_K_Å": {"Y": {"c": 0.066, "perpendicular to c": 0.078}, "Rh": {"c": 0.067, "perpendicular to c": 0.067}, "B": {"c": 0.085, "perpendicular to c": 0.082}}}, "measured": ["Measured: Debye temperature 505 K (calorimetric, low-temperature specific heat)."], "structure": {"origin_choice": 2, "cell": {"a": 5.309, "c": 7.416}, "sites": [["Y", "2a", 0.75, 0.25, 0.75], ["Rh", "8g", 0.25, 0.5016, 0.6047], ["B", "8g", 0.25, 0.0799, 0.9003]], "relaxed_in": "r²SCAN", "starting_structure": "a measured one from the Crystallography Open Database"}, "ground_state": {"method": "r²SCAN", "program": "dft", "energy_above_hull_meV_per_atom": 19, "magnetic_order": "none"}, "notes_on_the_results": {"notes": ["The zone's boundary is listed only where a wave doubles the cell. The softest mode there has 66% of its kinetic energy on Rh and 26% on Y, and moves the atoms mostly perpendicular to c. Y moves furthest.", "The remaining notes are on the crystal's structure and ground state.", "Another structure of this formula, one built by analogy with a form of YIr₄B₄, in space group P4_2/n, lies 13 meV per atom below the crystal."]}, "run_times": {"this_property": ["r²SCAN single point, 40 runs: from 11 s (18 atoms, 512 k-points) to 2.3 min (36 atoms, 256 k-points) on 16 vCPUs (AMD EPYC), summing to 52 min.", "phonopy, phonon spectrum and thermal properties from given force constants (18 atoms): 2 s on 4 vCPUs (AMD EPYC).", "phonopy, phonon density of states from given force constants (18 atoms): 2 s on 4 vCPUs (AMD EPYC).", "phonopy, phonon dispersion from given force constants (18 atoms): 2 s on 4 vCPUs (AMD EPYC).", "Together these used 14 vCPU-hours."]}}